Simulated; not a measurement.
{"formula": "BaPd2", "space_group": "Fd-3m", "property": "Seebeck coefficient against doping and temperature", "of": {"carriers": "electrons"}, "method": {"name": "Boltzmann equation at a constant relaxation time, on r²SCAN's bands with spin–orbit coupling", "program": "The DFT code and BoltzTraP2 26.3.1", "known_error": "In our tests on six undoped semimetals at 300 K, it had the wrong sign in four, and missed the measured coefficients by 9 to 177 μV/K. In later tests with the DFT code on ScAs and WSi₂, whose bands overlap by over 1 eV, it had the right signs, and missed their small coefficients by up to 7 μV/K. Our only test on a doped crystal whose bands overlap by over 0.1 eV in r²SCAN was Cu₃SbSe₄, which is really a semiconductor, and there it missed measured coefficients by up to 340 μV/K."}, "notes": ["BoltzTraP2 interpolated the bands from 606 k-points that symmetry leaves distinct, and misses further points near the edges by about 2 meV.", "Each mass is that of one parabolic band with as many electrons and the same conductivity or Seebeck coefficient. Those are of the electrons alone, and count the undoped crystal's own among them.", "While one sign of carrier conducts, the coefficient depends on how the relaxation time changes with energy, and not on its length. The second set of values has scattering in proportion to the density of states, which in doped crystals missed measurements by more, nearly always falling short, and sometimes had the wrong sign. Among undoped semimetals it had the measured sign in CoSi, NbP, NbAs, TaAs and ScAs, but on r²SCAN's bands not in Fe₂VAl.", "Doping only moves the Fermi level in the static crystal's bands, which is crude at 10²¹ per cm³. Phonon drag and polarons are left out, and whether the crystal can be so doped or so heated isn't calculated."], "caution": "Some of these results are doubtful; see the notes after them.", "structure": {"origin_choice": 2, "cell": {"a": 8.013}, "sites": [["Ba", "8a", 0.125, 0.125, 0.125], ["Pd", "16d", 0.5, 0.5, 0.5]], "relaxed_in": "r²SCAN", "starting_structure": "a calculated one from the Materials Project"}, "values": {"net_doping_per_cm3": [1e+18, 1e+19, 1e+20, 1e+21], "seebeck_coefficient_microvolt_per_K": {"300 K": [-28, -28, -30, -31], "600 K": [-43, -43, -45, -55], "900 K": [-47, -48, -51, -67]}, "seebeck_coefficient_with_scattering_by_density_of_states_microvolt_per_K": {"300 K": [44, 43, 38, 18], "600 K": [76, 76, 76, 58], "900 K": [72, 72, 74, 76]}, "conductivity_over_relaxation_time_1e18_per_ohm_m_s": {"300 K": [79, 79, 82, 110], "600 K": [80, 81, 83, 110], "900 K": [83, 83, 85, 110]}, "undoped_seebeck_coefficient_microvolt_per_K": {"300 K": -28, "600 K": -43, "900 K": -47}, "undoped_seebeck_coefficient_with_scattering_by_density_of_states_microvolt_per_K": {"300 K": 44, "600 K": 76, "900 K": 72}, "undoped_conductivity_over_relaxation_time_1e18_per_ohm_m_s": {"300 K": 79, "600 K": 80, "900 K": 83}, "undoped_carriers_of_each_sign_per_cm3": {"300 K": 4e+20, "600 K": 4.7e+20, "900 K": 5.6e+20}, "fermi_level_above_the_conduction_band_bottom_eV": {"300 K": [0.34, 0.34, 0.35, 0.42], "600 K": [0.31, 0.32, 0.33, 0.4], "900 K": [0.28, 0.28, 0.29, 0.37]}, "conductivity_mass_in_electron_masses": {"300 K": [0.36, 0.36, 0.37, 0.44], "600 K": [0.42, 0.42, 0.43, 0.49], "900 K": [0.5, 0.5, 0.5, 0.56]}, "seebeck_mass_in_electron_masses": {"300 K": [2.0, 2.0, 2.1, 2.4], "600 K": [2.1, 2.1, 2.2, 2.5], "900 K": [2.2, 2.2, 2.3, 2.4]}, "highest_power_factor_over_relaxation_time_1e10_W_per_m_K2_s": {"300 K": 11, "600 K": 33, "900 K": 48}, "doping_at_that_power_factor_per_cm3": {"300 K": 1e+21, "600 K": 1e+21, "900 K": 1e+21}, "seebeck_coefficient_at_that_power_factor_microvolt_per_K": {"300 K": -31, "600 K": -55, "900 K": -67}, "overlap_of_these_bands_eV": 0.59}, "ground_state": {"method": "r²SCAN", "program": "dft", "energy_above_hull_meV_per_atom": 0, "magnetic_order": "none"}, "notes_on_the_results": {"notes": ["The undoped crystal's own electrons and holes change the coefficient by 10 μV/K or more up to 10²¹ per cm³ at 300 K, up to 10²¹ at 600 K and up to 10²¹ at 900 K, and the second set's often at heavier doping and lower temperature too. Those values hang on the overlap, and on giving electrons and holes the same relaxation time. HSE06 gives these bands no gap.", "The bands have an overlap of 0.59 eV, against an overlap of 0.63 eV without spin–orbit coupling. A narrow gap or an overlap can change much with the method, and these results with it.", "Within 0.3 eV of their bottom, the conduction bands have minima at Γ (one valley) and at a point near k = (0.5, 0.5, 0) (12 valleys, 0.27 eV higher). Here k is in the reciprocal axes of the conventional cell. Valleys with a barrier of under 15 meV between them count as one.", "If the real crystal has a gap, even HSE06 may leave it too narrow or closed, since the structure was relaxed without one, which can move the bonds that set it.", "The undoped values hang on the overlap, and the coefficient above all on the assumption that electrons and holes have the same relaxation time. At 300, 600 and 900 K the two sets disagree even in its sign, so the bands alone don't settle it.", "The highest power factor is sought among the dopings of 10¹⁷ to 10²¹ per cm³ that give the coefficient the carriers' own sign, and leave the Fermi level within 0.5 eV of the overlap. At 300, 600 and 900 K it is still rising at one of those limits. At 300, 600 and 900 K its coefficient is under 100 μV/K in size, so the carriers' own conduction of heat would leave a poor thermoelectric."]}, "run_times": {"this_property": ["r²SCAN+SOC single point with band energies, 4 runs (6 atoms, 432 k-points): from 7 s (bands at 20 k-points) to 31 s (bands at 253 k-points) on 16 vCPUs (AMD EPYC), summing to 88 s.", "BoltzTraP2, band interpolation and Boltzmann transport (6 atoms, 9 bands, 606 irreducible k-points): 19 s on 4 vCPUs (Intel Xeon).", "BoltzTraP2, band interpolation and search for valleys (6 atoms, 9 bands, 606 irreducible k-points): 16 s on 4 vCPUs (Intel Xeon).", "Together these used 26 vCPU-minutes."]}}